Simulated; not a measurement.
{"what": "Modifying a surface, as before an etch: H replaced by Cl, on 4H-SiC(000-1), with one H on each top C atom", "coverage": "3 exchanges in the cell, which is 3.1 per nm², or 1/4 for each (1×1) cell of the unreconstructed face", "series": "The coverage changes, through 1, 3, 6, 9 and 12 in the cell.", "method": "Plane-wave PAW DFT in our DFT code, with a smooth cutoff centred on 570 eV, a Γ-centred 3×3 mesh, a dipole correction, and Gaussian smearing of 0.02 eV, extrapolated to zero. Slabs and gases were relaxed in r²SCAN+rVV10. RPBE, rev-vdW-DF2 and HSE06 are single points on the r²SCAN+rVV10 structures and lattice, and of those only rev-vdW-DF2 has dispersion. The cell keeps the untreated lattice, so a modified layer can be strained. Energies have no zero-point, thermal or spin–orbit terms, and none is a barrier. Each slab's energy had a search for lower electronic states, spin-polarised ones included (a lighter one in HSE06). Each gas is the lowest of a few shapes, in each functional's own lowest spin, which needn't be the measured ground state.", "starting_surface": "C₄₈H₂₄Si₄₈, over 98.3 Å². The slab was cut from the bulk crystal, with 4 bilayers and an H-capped back. The lowest bilayer and its H are held. It ends on a hexagonally stacked bilayer, which is one of this polytype's two sorts of terrace.", "search": "Basin hopping with short anneals, on the learned potentials PET-MAD-XS and PET-MAD-S (1.6), which have no spin, tried 8,088 structures, with the added atoms on the surface, in its bonds and beneath it. The lowest structures with other added elements were also tried here, first on a learned potential. The surface's own atoms could move, but none was added or lost beyond the exchange, which fixes only the net composition. A structure didn't count if a molecule had come off (but for a hydride that hydrogen bonds hold), if two like added atoms had bonded, if one lay among the held atoms, or if it stood over 6 Å above the starting top. DFT calculated 5 of them and relaxed 5, with PET-MAD-S choosing the optimiser's steps. The lowest in this cell needn't be the real surface's form, nor one that it can reach.", "known_errors": "This kind's check against measurements passed for structures, and missed for energies and levels. In r²SCAN+rVV10, 25 bond lengths of adatoms on metals, Si and Ge were off by a mean 1.3% (0.03 Å), and the commonest site was right in all 30 layers, though for I on Ni(100) the lowest structure was a rebuilt one, and not the measured overlayer. It overbound H, O, Cl and I on metals by a mean 12% of the bond to the free atom (0.41 eV in 14 cases, against a mark of 8%), and by 28% in the four with a halogen. On those 14, rev-vdW-DF2 erred by 12% and RPBE by 5%. They take the lowest calculated coverage, which can be below the measured one. In r²SCAN+rVV10, eight changes of a work function, ionisation energy or electron affinity were off by a mean 38% (0.51 eV, against a mark of 25%), and 11 of 12 measured signs were right. The largest error was 87% (2.6 eV), for O on diamond, where the search found a rebuilt layer that the real surface needn't have. No binding energy was checked on a semiconductor. Against nine measured enthalpies of reactions among main-group gases, the bare electronic energies were off by a mean 2% (0.16 eV) in r²SCAN+rVV10, 8% in RPBE, 5% in rev-vdW-DF2 and 2% in HSE06. Against four of tungsten's fluorides, which also lack spin–orbit coupling, r²SCAN+rVV10 overbound by a mean 7% (0.9 eV). Removal energies haven't been checked against measurements, and aren't etch rates. They can jump by several eV between coverages, with how well the hole heals. Of about 1,600 whose remaining atoms another calculation also reached, a fifth were over 10% lower with the rest in its lowest known form. RPBE's removal energies can be far below the others'. In one test each on Si, TiN and HfO₂, relaxing the slabs in RPBE at its own volume raised them by 1, 5 and 19% (up to 0.65 eV), which closed under a fifth of that difference. A second search, twice as hard and from another seed, ended over 0.05 eV a cell above or below the first in 3 of 78 plain overlayers, and in 33 of 76 rebuilt layers. Those 33 differed by a median 3% of the mean reaction energy (0.04 eV), and four by over 10%. On the same structures and one k-point, VASP differed from our DFT code by a mean 0.7% in both 173 reaction energies (0.01 eV) and 100 removal energies (0.03 eV).", "lowest_structure_in_r²SCAN+rVV10": "The added atoms lie on the surface, and break none of its back bonds.", "reaction_energies_eV (negative is downhill)": [{"reaction": "H(surface) + HCl(g) → Cl(surface) + H₂(g)", "mean_from_the_starting_surface": {"r²SCAN+rVV10": 0.71, "RPBE": 0.99, "rev-vdW-DF2": 0.6, "HSE06": 0.98}, "methods_on_its_sign": "they agree", "mean_from_1_to_3_in_the_cell": {"r²SCAN+rVV10": 0.73, "RPBE": 1.01, "rev-vdW-DF2": 0.62, "HSE06": 1.0}}, {"reaction": "H(surface) + 1/2 Cl₂(g) → Cl(surface) + 1/2 H₂(g)", "mean_from_the_starting_surface": {"r²SCAN+rVV10": -0.25, "RPBE": 0.08, "rev-vdW-DF2": -0.26, "HSE06": 0.0}, "methods_on_its_sign": "they disagree, though the two with dispersion agree"}], "taking_off_an_atom": {"about": "The energy to take one atom of the surface into the gas, alone or with ligands from within 5 Å. PET-MAD-S ranked up to 12 unlike atoms that have enough within that reach, mostly with only their own and the nearest others, and DFT relaxed what the easiest of those left behind. That had no further search, so each value is an upper bound on its reaction's energy in this cell. A lone atom was taken from a modified site. Bonds and moves are net changes, since a like atom can drop into the hole. Only these products were tried.", "from_the_starting_surface": [{"leaves_as": "Si(g)", "its_unpaired_electrons_in_r²SCAN+rVV10": 2, "energy_eV": {"r²SCAN+rVV10": 12.43, "RPBE": 11.65, "rev-vdW-DF2": 12.36, "HSE06": 12.65}, "methods_on_the_sign": "they agree", "bonds_cut": {"C–Si": 4}, "atoms_tried": 1, "largest_move_of_the_rest_Å": 0.59, "with_the_rest_in_its_lowest_known_form": {"about": "Another calculation reached a lower structure of the remaining atoms, by taking SiH₄ off the surface with added H (4 in the cell). Getting there from this one may take several hops, which weren't calculated.", "energy_eV": {"r²SCAN+rVV10": 11.87, "RPBE": 10.19, "rev-vdW-DF2": 10.94, "HSE06": 11.71}}}]}, "the_modified_layer": {"about": "All in r²SCAN+rVV10, as means over each group. For the surface's own atoms, two numbers are the values before and after the modification. Bonds are judged by distance. A back bond joins two of the starting surface's atoms, other than H and terminal groups, and counts as broken once it's 25% longer or another atom has gone into it. ICOHP (more negative for a stronger covalent bond, and not a bond energy) and the bond order ICOBI come from our DFT code's own, still provisional projection, and compare only between bonds of the same elements. Bader's charges are left out where their basins are in doubt. Löwdin's depend on the projection, and show only trends.", "added_atoms": [{"atoms": "3 Cl, bonded to 1 C", "height_over_those_Å": 1.83, "Bader_charge_e": -0.32, "Löwdin_charge_e": -0.08, "Cl–C": {"length_Å": 1.833, "ICOHP_eV": -7.03, "ICOBI": 0.92}}], "lowest_and_highest_added_atom_over_the_starting_top_Å": [0.71, 0.71], "mean_distance_to_the_nearest_like_added_atom_Å": {"Cl": 6.15}, "the_surface's_atoms": [{"atoms": "3 C, bonded to 1 Cl of the added atoms", "rise_Å": -0.02, "Bader_charge_e": [-2.19, -1.94], "change_of_Löwdin_charge_e": 0.24, "back_bonds_an_atom": {"before": 3.0, "kept": 3.0}, "kept_back_bonds": {"to": "Si", "length_Å": [1.873, 1.885], "ICOHP_eV": [-7.27, -7.15], "ICOBI": [0.843, 0.817]}}], "broken_back_bonds_in_the_cell": 0}, "levels_eV": {"about": "The edges are the highest filled and lowest empty levels on the mesh, from the vacuum over the top face. The whole slab's are often states of its untreated back, so the upper half's take only levels with a third or more of their weight above about the starting slab's middle, and can jump by 1 eV or more as a level crosses that share. They are a thin slab's, which may be surface states, and aren't the bulk's ionisation energy or electron affinity.", "edges": {"r²SCAN+rVV10": {"before": {"whole_slab": [-4.09, -1.16], "upper_half": [-4.09, -1.16]}, "after": {"whole_slab": [-5.37, -2.6], "upper_half": [-5.37, -2.6]}}, "HSE06": {"before": {"whole_slab": [-4.46, -0.96], "upper_half": [-4.46, -0.96]}, "after": {"whole_slab": [-5.75, -2.4], "upper_half": [-5.75, -2.4]}}}, "rise_of_the_vacuum_level_over_the_held_atoms'_potential": {"r²SCAN+rVV10": 1.27, "RPBE": 1.23, "rev-vdW-DF2": 1.19, "HSE06": 1.29}}, "other_structures": {"others_that_r²SCAN+rVV10_relaxed_to_within_0.01_to_0.2_eV_a_cell": 1, "some_with_other_sites_or_bonds (which needn't be the next lowest)": [{"r²SCAN+rVV10_energy_above_this_one_eV_a_cell": 1.77, "added_atoms": "2 Cl bonded to 1 C; 1 Cl bonded to 1 Si. Broken bonds of the surface's own: 1. New ones: 1."}]}, "structure": {"about": "Relaxed in r²SCAN+rVV10, in Cartesian Å, and without its 72 deepest atoms.", "cell": [[10.652, 0.0, 0.0], [-5.326, 9.225, 0.0], [0.0, 0.0, 30.0]], "added": ["Cl 0.00 3.08 13.45", "Cl 5.32 0.00 13.45", "Cl 5.32 6.15 13.45"], "others": ["H -0.01 6.15 12.74", "H -2.66 4.62 12.74", "H 2.67 4.60 12.74", "H 7.99 1.53 12.74", "H 2.67 7.69 12.74", "H -2.66 7.68 12.74", "H 5.32 9.22 12.74", "H 2.67 1.54 12.74", "H 5.32 3.07 12.74", "C 2.66 4.61 11.64", "C 0.00 6.15 11.64", "C 7.99 1.54 11.64", "C 7.99 4.61 11.64", "C -2.66 7.69 11.64", "C -5.33 9.22 11.64", "C 2.66 7.69 11.64", "C 5.33 3.07 11.64", "C 2.66 1.54 11.64", "C 0.00 3.07 11.62", "C 0.00 9.22 11.62", "C 5.33 6.15 11.62", "Si 1.77 6.15 11.05", "Si 7.10 3.07 11.05", "Si -3.55 9.22 11.05", "Si 4.43 4.60 11.04", "Si -0.90 4.63 11.04", "Si -0.90 7.67 11.04", "Si 1.79 3.07 11.04", "Si 1.79 9.22 11.04", "Si 9.75 1.52 11.04", "Si 4.43 1.55 11.04", "Si 4.43 7.70 11.04", "Si -3.53 6.15 11.04", "C 1.78 6.15 9.15", "C -3.55 9.22 9.15", "C 7.10 3.07 9.15", "C -0.89 7.69 9.15", "C 1.77 3.07 9.15", "C 4.44 1.54 9.15", "C 4.44 4.61 9.15", "C 7.10 0.00 9.15", "C 4.44 7.69 9.15", "C -0.89 1.54 9.15", "C 7.10 6.15 9.15", "C -0.89 4.61 9.15"]}, "run_times": ["r²SCAN+rVV10 relaxation of the starting surface in our DFT code, with other functionals' single points (120 atoms): 1,054 s on 16 vCPUs (Intel Xeon).", "r²SCAN+rVV10 relaxations of a gas in our DFT code, with other functionals' single points, 4 runs (1 to 2 atoms): 29 to 470 s each on 8 vCPUs (AMD EPYC).", "relaxations with the treatment undone, on the learned potential PET-MAD-S (1.6): 135 s on 16 vCPUs (AMD EPYC).", "r²SCAN+rVV10 relaxations of the surfaces that products leave behind, in our DFT code, with other functionals' single points (119 atoms): 2,658 s on 16 vCPUs (Intel Xeon).", "HSE06 single points in our DFT code, from r²SCAN+rVV10's states, 2 runs (120 atoms): 42 to 54 s each on one H100.", "basin hopping on the learned potentials PET-MAD-XS and PET-MAD-S (1.6), 2 runs (120 atoms): 1,227 to 1,232 s each on 16 vCPUs (AMD EPYC).", "r²SCAN+rVV10 relaxations of a coverage's candidates in our DFT code, with other functionals' single points (120 atoms): 1,213 s on 16 vCPUs (AMD EPYC).", "relaxations with a learned potential, and not DFT, 2 runs (120 atoms): 1 s each on one shared H100.", "a look for atoms to remove, on the learned potential PET-MAD-S (1.6): 2 s on 16 vCPUs (Intel Xeon)."]}